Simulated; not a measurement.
{"formula": "BiAuO3", "space_group": "Pnma", "property": "phonon spectrum", "method": {"name": "harmonic phonons by finite displacements in r²SCAN+rVV10", "program": "The DFT code for the forces and phonopy 4.13 for the interpolation, with our own scripts for the force constants and sums", "known_error": "In our tests of r²SCAN on insulators without moments, the highest optical frequency at Γ, without any longitudinal shift, was typically 1.3% from the measured one (91 crystals) and the entropy at 298 K 1.2% (62), with nine in ten within about 6 and 4%, but one soft polar mode was 30% too low."}, "notes": ["The force constants are from frozen waves at 8 distinct wavevectors, on a superlattice that is at least 11 Å across.", "The LO–TO splitting is from Born charges and ε∞ found by perturbation theory with r²SCAN.", "The optical frequencies at Γ are without the shift of the longitudinal modes.", "The sums over the modes are given whether or not the crystal survives to each temperature, and leave out anharmonicity and thermal expansion.", "An instability between the calculated wavevectors could be missed, as could a weak one to a uniform strain.", "The Debye temperature is that of a Debye spectrum with the same mean frequency, and can lie far from the usual one, which rests on the sound waves.", "The dispersion's lines are in the reciprocal axes of the conventional cell, and run from Γ up to the wave that doubles the primitive cell. A point with * is interpolated, which is least sure for the lowest branches, and can make a real mode imaginary. At ζ = 0 the longitudinal modes have their shift for that direction.", "Wavevectors q are in the reciprocal axes of the conventional cell.", "The vibrations are calculated without spin–orbit coupling, which can shift them with such heavy atoms.", "The remaining notes are on the crystal's structure and ground state.", "In our tests on compounds of Rh, Ir, Pd, Pt or Au with oxygen or a halogen, the gap in r²SCAN+rVV10 was typically 30 to 50% narrower than HSE06's, which may itself be too wide."], "caution": "Some of these results are doubtful; see the notes after them.", "structure": {"cell": {"a": 7.458, "b": 6.935, "c": 5.59}, "sites": [["Bi", "4c", 0.0915, 0.25, 0.4824], ["Au", "4a", 0, 0, 0], ["O", "4c", 0.4291, 0.25, 0.657], ["O", "8d", 0.1212, 0.5467, 0.6875]], "relaxed_in": "r²SCAN+rVV10", "starting_structure": "a calculated one from the Alexandria database"}, "values": {"has_imaginary_modes": false, "highest_frequency_cm-1": 655, "optical_frequencies_at_gamma_cm-1": [18, 42, 73, 80, 84, 86, 88, 93, 102, 106, 107, 107, 126, 129, 135, 137, 140, 147, 156, 184, 187, 222, 255, 263, 288, 292, 298, 302, 303, 307, 308, 322, 329, 356, 358, 364, 366, 385, 395, 434, 459, 475, 476, 527, 533, 543, 544, 556, 562, 564, 569, 573, 585, 618, 618, 618, 619], "highest_longitudinal_frequency_at_gamma_cm-1": 655, "frequencies_at_zone_boundary_cm-1": {"q = (1/2, 0, 0)": [17, 17, 32, 32, 58, 58, 80, 80, 90, 90, 100, 100, 103, 103, 119, 119, 132, 132, 144, 144, 147, 147, 186, 186, 252, 252, 271, 271, 283, 283, 308, 308, 322, 322, 324, 324, 355, 355, 373, 373, 395, 395, 441, 441, 484, 484, 530, 530, 545, 545, 560, 560, 573, 573, 583, 583, 618, 618, 619, 619], "q = (0, 0, 1/2)": [42, 42, 56, 56, 70, 70, 72, 72, 90, 90, 97, 97, 110, 110, 114, 114, 114, 114, 121, 121, 156, 156, 182, 182, 220, 220, 259, 259, 268, 268, 288, 288, 330, 330, 349, 349, 367, 367, 404, 404, 415, 415, 422, 422, 475, 475, 520, 520, 545, 545, 558, 558, 573, 573, 604, 604, 618, 618, 620, 620], "q = (0, 1/2, 0)": [45, 45, 58, 58, 60, 60, 72, 72, 89, 89, 95, 95, 116, 116, 121, 121, 126, 126, 137, 137, 147, 147, 162, 162, 240, 240, 266, 266, 296, 296, 308, 308, 314, 314, 338, 338, 372, 372, 377, 377, 430, 430, 437, 437, 482, 482, 492, 492, 554, 554, 556, 556, 565, 565, 573, 573, 630, 630, 637, 637], "q = (1/2, 1/2, 0)": [55, 55, 55, 55, 60, 60, 60, 60, 95, 95, 95, 95, 118, 118, 118, 118, 131, 131, 131, 131, 154, 154, 154, 154, 252, 252, 252, 252, 307, 307, 307, 307, 330, 330, 330, 330, 365, 365, 365, 365, 435, 435, 435, 435, 484, 484, 484, 484, 559, 559, 559, 559, 569, 569, 569, 569, 633, 633, 633, 633], "q = (1/2, 0, 1/2)": [55, 55, 62, 62, 62, 62, 66, 66, 89, 89, 96, 96, 105, 105, 114, 114, 117, 117, 118, 118, 158, 158, 183, 183, 214, 214, 260, 260, 267, 267, 300, 300, 324, 324, 328, 328, 392, 392, 404, 404, 416, 416, 420, 420, 474, 474, 520, 520, 543, 543, 558, 558, 578, 578, 593, 593, 619, 619, 620, 620], "q = (1/2, 1/2, 1/2)": [56, 56, 56, 56, 85, 85, 85, 85, 92, 92, 92, 92, 97, 97, 97, 97, 124, 124, 124, 124, 149, 149, 149, 149, 243, 243, 243, 243, 298, 298, 298, 298, 340, 340, 340, 340, 392, 392, 392, 392, 420, 420, 420, 420, 473, 473, 473, 473, 565, 565, 565, 565, 571, 571, 571, 571, 632, 632, 632, 632], "q = (0, 1/2, 1/2)": [61, 61, 66, 66, 80, 80, 80, 80, 87, 87, 92, 92, 101, 101, 102, 102, 123, 123, 124, 124, 147, 147, 153, 153, 232, 232, 245, 245, 280, 280, 319, 319, 335, 335, 353, 353, 381, 381, 396, 396, 408, 408, 433, 433, 472, 472, 476, 476, 563, 563, 564, 564, 571, 571, 578, 578, 632, 632, 633, 633]}, "dispersion_cm-1": {"(ζ, 0, 0)": {"ζ = 0": [0, 0, 0, 21, 42, 73, 80, 84, 86, 88, 93, 102, 106, 107, 119, 126, 129, 135, 137, 140, 149, 156, 184, 187, 222, 255, 263, 292, 298, 302, 303, 307, 308, 322, 329, 338, 356, 358, 364, 366, 385, 401, 434, 459, 476, 483, 527, 533, 543, 544, 556, 562, 569, 573, 584, 585, 618, 618, 618, 619], "ζ = 1/4*": [10, 18, 20, 31, 40, 74, 75, 83, 88, 89, 95, 102, 104, 106, 118, 123, 130, 134, 141, 141, 148, 153, 185, 187, 230, 259, 266, 285, 287, 297, 299, 310, 314, 318, 327, 337, 355, 357, 366, 374, 384, 401, 435, 452, 480, 484, 528, 532, 544, 545, 557, 562, 571, 573, 583, 584, 618, 618, 619, 619], "ζ = 1/2": [17, 17, 32, 32, 58, 58, 80, 80, 90, 90, 100, 100, 103, 103, 119, 119, 132, 132, 144, 144, 147, 147, 186, 186, 252, 252, 271, 271, 283, 283, 308, 308, 322, 322, 324, 324, 355, 355, 373, 373, 395, 395, 441, 441, 484, 484, 530, 530, 545, 545, 560, 560, 573, 573, 583, 583, 618, 618, 619, 619]}, "(0, ζ, 0)": {"ζ = 0": [0, 0, 0, 18, 42, 73, 80, 86, 88, 93, 100, 106, 107, 107, 113, 126, 135, 137, 140, 144, 147, 156, 184, 187, 222, 255, 263, 288, 292, 298, 302, 303, 307, 317, 329, 356, 358, 364, 366, 385, 395, 405, 434, 459, 475, 476, 527, 533, 543, 544, 556, 562, 564, 569, 573, 585, 618, 618, 618, 655], "ζ = 1/4*": [20, 29, 34, 50, 55, 72, 76, 80, 85, 88, 89, 105, 105, 107, 122, 124, 133, 138, 138, 144, 146, 153, 168, 176, 225, 259, 267, 270, 283, 298, 301, 307, 312, 323, 339, 349, 359, 367, 372, 389, 390, 417, 454, 462, 463, 465, 512, 521, 547, 548, 558, 561, 564, 567, 570, 581, 624, 624, 625, 649], "ζ = 1/2": [45, 45, 58, 58, 60, 60, 72, 72, 89, 89, 95, 95, 116, 116, 121, 121, 126, 126, 137, 137, 147, 147, 162, 162, 240, 240, 266, 266, 296, 296, 308, 308, 314, 314, 338, 338, 372, 372, 377, 377, 430, 430, 437, 437, 482, 482, 492, 492, 554, 554, 556, 556, 565, 565, 573, 573, 630, 630, 637, 637]}, "(0, 0, ζ)": {"ζ = 0": [0, 0, 0, 18, 42, 73, 80, 84, 86, 88, 93, 102, 106, 107, 107, 126, 129, 135, 137, 147, 156, 159, 186, 187, 222, 255, 263, 288, 292, 298, 302, 307, 308, 322, 329, 355, 356, 358, 366, 369, 385, 395, 434, 459, 475, 479, 532, 533, 543, 544, 556, 562, 564, 573, 585, 618, 618, 618, 619, 622], "ζ = 1/4*": [16, 33, 52, 53, 60, 71, 73, 79, 81, 89, 90, 98, 102, 106, 109, 118, 118, 126, 142, 145, 148, 155, 182, 184, 247, 251, 253, 261, 264, 282, 292, 300, 320, 320, 330, 353, 365, 371, 386, 390, 391, 409, 434, 440, 474, 479, 526, 527, 544, 545, 556, 561, 566, 578, 592, 615, 618, 619, 619, 620], "ζ = 1/2": [42, 42, 56, 56, 70, 70, 72, 72, 90, 90, 97, 97, 110, 110, 114, 114, 114, 114, 121, 121, 156, 156, 182, 182, 220, 220, 259, 259, 268, 268, 288, 288, 330, 330, 349, 349, 367, 367, 404, 404, 415, 415, 422, 422, 475, 475, 520, 520, 545, 545, 558, 558, 573, 573, 604, 604, 618, 618, 620, 620]}}, "density_of_states": {"bin_width_cm-1": 40, "percent_of_modes": [2, 11, 15, 10, 3, 2, 6, 6, 6, 7, 5, 4, 3, 5, 9, 7, 0]}, "mean_frequency_cm-1": 302, "mean_frequency_by_element_cm-1": {"Bi": 103, "Au": 152, "O": 419}, "debye_temperature_of_the_mean_frequency_K": 580, "widest_gap_cm-1": 27, "branch_groups": [{"branches": 24, "range_cm-1": [0, 187], "kinetic_energy_percent": {"Bi": 48, "Au": 44}}, {"branches": 24, "range_cm-1": [214, 533], "kinetic_energy_percent": {"O": 95}}, {"branches": 12, "range_cm-1": [543, 655], "kinetic_energy_percent": {"O": 94}}], "zero_point_energy_meV_per_atom": 56.2, "vibrational_free_energy_meV_per_atom": {"50 K": 56, "100 K": 53, "200 K": 39, "298 K": 17, "600 K": -88, "1000 K": -284}, "vibrational_entropy_J_per_K_mol_atoms": {"50 K": 3.2, "100 K": 8.5, "200 K": 17.8, "298 K": 25.2, "600 K": 40.6, "1000 K": 52.9}, "isochoric_heat_capacity_J_per_K_mol_atoms": {"50 K": 5.4, "100 K": 10.2, "200 K": 16.7, "298 K": 20.2, "600 K": 23.5, "1000 K": 24.4}, "isochoric_specific_heat_at_298_K_J_per_g_K": 0.222, "mean_on_site_force_constant_N_per_m": {"Bi": 165, "Au": 466, "O": 185}, "rms_displacement_along_one_axis_at_298_K_Å": {"Bi": 0.085, "Au": 0.078, "O": 0.096}, "rms_displacement_along_one_axis_at_0_K_Å": {"Bi": 0.032, "Au": 0.03, "O": 0.056}, "rms_displacement_by_axis_at_298_K_Å": {"Bi": {"a": 0.094, "b": 0.079, "c": 0.082}, "Au": {"a": 0.09, "b": 0.068, "c": 0.075}, "O": {"a": 0.109, "b": 0.085, "c": 0.091}}}, "ground_state": {"method": "r²SCAN+rVV10", "program": "dft", "energy_above_hull_meV_per_atom": 40, "magnetic_order": "none"}, "notes_on_the_results": {"notes": ["The zone's boundary is listed only where a wave doubles the cell. The softest mode there has 45% of its kinetic energy on Bi, 44% on Au and 10% on O, and moves the atoms mostly along c.", "The displacements are rough, since they rest on long waves that slide layers, chains or molecules past one another.", "The remaining notes are on the crystal's structure and ground state.", "Another structure of this formula, one built by analogy with a form of LaAuO₃, in space group Pbcm, lies 34 meV per atom below the crystal."]}, "run_times": {"this_property": ["r²SCAN+rVV10 single point, 81 runs: from 21 s (20 atoms, 128 k-points) to 3.7 min (40 atoms, 64 k-points) on 16 vCPUs, summing to 1.7 h.", "r²SCAN DFPT permittivity and Born charges with their ground state (20 atoms, 72 k-points, further k-points of its own for the field's response): 61 s on 4 vCPUs (AMD EPYC 9R45).", "phonopy, phonon spectrum and thermal properties from given force constants (20 atoms): 5 s on 4 vCPUs (AMD EPYC).", "phonopy, phonon density of states from given force constants (20 atoms): 3 s on 4 vCPUs (AMD EPYC).", "phonopy, phonon dispersion from given force constants (20 atoms): 2 s on 4 vCPUs (AMD EPYC).", "Together these used 27 vCPU-hours."]}}